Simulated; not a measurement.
{"material": "amorphous Nb₀.₈Y₀.₂O₂.₃ on Si", "family": "amorphous insulators on silicon, germanium and other cubic channels", "design": {"channel": "Si", "host": "Nb", "guest": "Y", "share": 0.2, "nitrogen": 0}, "what": "one periodic stack of amorphous Nb₀.₈Y₀.₂O₂.₃ and Si(001), with two interfaces", "formula": "Nb27Y7O94Si88", "method": "A stack is periodic, with two abrupt interfaces on Si(001), and has no native oxide, interlayer, hydrogen or fixed charge. The insulator has just enough extra anions to take the electrons of the faces' cut bonds. The insulator was melted and quenched between the faces by the learned potential PET-MAD, with every mass set to 25 u, under restraints that keep the channel whole, its back bonds free of anions, the anions apart and the film unpolarised. Then r²SCAN relaxed it for up to about eight steps at one k-point, with the channel's inner planes held, and lined up the two sides by the potentials at their atoms. The insulator's edges are medians over 6 cells of the glass alone, which PET-MAD quenched and r²SCAN relaxed. They are from PBE0 with 1/ε∞ of exact exchange, in one snapshot of PET-MAD's zero-point and 300 K vibrations. The channel's edges are HSE06's at r²SCAN's lattice, with the valence edge raised as spin–orbit coupling raises r²SCAN's. The code is our DFT code, but for the channel's lattice and spin–orbit shift and the glass's ε∞, which are VASP's.", "check_against_measurements": {"summary": "This method failed its check, against internal photoemission from one group on 12 channels and photoemission from seven groups on silicon. Between channels, a change in the insulator's conduction edge over the channel's valence edge was 0.68 eV off (root mean square), where 0.5 was allowed and predicting no change gives 0.70. A change of insulator was 0.69 eV off for electrons, against 0.64, and 0.87 for holes, against 0.92. Without silica, both were about twice as far off as predicting no change. Against internal photoemission, the conduction edges of insulators other than silica lay 0.5 eV too low on silicon, on average, and 0.5 eV too high on germanium. Barriers for holes were 0.7 eV too high on average, and Al₂O₃'s and HfO₂'s on silicon 0.9 to 2.3 eV too high. Nine of the alloy channels weren't compared, SiGe among them. The channel's gap, which the barrier for electrons subtracts, is unchecked, as are the density, the permittivity and the bonds.", "properties": {}}, "caveats": ["The potential feels no long-range field, and it sets where the ions near the interface end up, and so the interface's dipole. Melting eight pairs again in r²SCAN moved their mean barriers by up to 0.7 eV, and the standard errors leave that out.", "A stack has a gap if r²SCAN gives it over 0.3 eV at its one k-point. The others are averaged in, and the mean is unsound if they are the majority.", "By our own rule, a cell is partly crystallised if its cations' strongest Bragg peak is over half a perfect crystal's. Glassy ones have 0.15 to 0.4 of it, and some lie between.", "The hybrid's gaps of these glasses can miss those of real films by about 2 eV either way. Silica's is 9.9 eV against a measured 8.9 (Afanas'ev and Stesmans, 2000)."], "this_stack": {"electron_barrier_ev": 0.298, "hole_barrier_ev": 3.888, "r2scan_gap_at_one_k_point_ev": 0.501}, "mean_of_all_stacks": {"electron_barrier_ev": null, "hole_barrier_ev": null, "percent_with_a_gap": 30.0}, "partly_crystallised": false, "strongest_bragg_peak_of_the_cations": 0.274, "mean_atom_of_the_channel_faces": {"bonds_to_insulator_anions": 2.0, "bonds_to_insulator_cations": 0.0, "bonds_along_the_face": 0.0, "share_with_under_four_bonds": 0.0}, "largest_force_left_ev_angstrom": 0.584, "quench_ps": 14.7, "structure_from_learned_potential": {"lattice_angstrom": [[10.88, 0.0, 0.0], [0.0, 10.88, 0.0], [0.0, 0.0, 34.883]], "sites_fractional": [["Si", 0.0307, 0.0341, 0.3898], ["Si", 0.23, 0.2415, 0.3841], ["Si", 0.9813, 0.4752, 0.3861], ["Si", 0.263, 0.7745, 0.3866], ["Si", 0.4737, 0.9703, 0.3907], ["Si", 0.7724, 0.2766, 0.3868], ["Si", 0.5204, 0.532, 0.3957], ["Si", 0.7335, 0.7384, 0.3982], ["Si", 0.1209, 0.3758, 0.3455], ["Si", 0.377, 0.123, 0.3516], ["Si", 0.1274, 0.888, 0.3491], ["Si", 0.3785, 0.6279, 0.3523], ["Si", 0.6234, 0.3879, 0.353], ["Si", 0.8769, 0.1262, 0.3509], ["Si", 0.6269, 0.871, 0.3539], ["Si", 0.8714, 0.6318, 0.3545], ["Si", 0.9962, 0.2477, 0.3097], ["Si", 0.2546, 0.0042, 0.3103], ["Si", 0.0001, 0.7524, 0.3137], ["Si", 0.254, 0.5045, 0.3119], ["Si", 0.5031, 0.2531, 0.3138], ["Si", 0.7484, 0.9988, 0.3136], ["Si", 0.5024, 0.7507, 0.3124], ["Si", 0.7519, 0.5055, 0.3128], ["Si", 0.125, 0.125, 0.2729], ["Si", 0.375, 0.375, 0.2729], ["Si", 0.125, 0.625, 0.2729], ["Si", 0.375, 0.875, 0.2729], ["Si", 0.625, 0.125, 0.2729], ["Si", 0.875, 0.375, 0.2729], ["Si", 0.625, 0.625, 0.2729], ["Si", 0.875, 0.875, 0.2729], ["Si", 0.0, 0.0, 0.2339], ["Si", 0.25, 0.25, 0.2339], ["Si", 0.0, 0.5, 0.2339], ["Si", 0.25, 0.75, 0.2339], ["Si", 0.5, 0.0, 0.2339], ["Si", 0.75, 0.25, 0.2339], ["Si", 0.5, 0.5, 0.2339], ["Si", 0.75, 0.75, 0.2339], ["Si", 0.125, 0.375, 0.1949], ["Si", 0.375, 0.125, 0.1949], ["Si", 0.125, 0.875, 0.1949], ["Si", 0.375, 0.625, 0.1949], ["Si", 0.625, 0.375, 0.1949], ["Si", 0.875, 0.125, 0.1949], ["Si", 0.625, 0.875, 0.1949], ["Si", 0.875, 0.625, 0.1949], ["Si", 0.0, 0.25, 0.1559], ["Si", 0.25, 0.0, 0.1559], ["Si", 0.0, 0.75, 0.1559], ["Si", 0.25, 0.5, 0.1559], ["Si", 0.5, 0.25, 0.1559], ["Si", 0.75, 0.0, 0.1559], ["Si", 0.5, 0.75, 0.1559], ["Si", 0.75, 0.5, 0.1559], ["Si", 0.125, 0.125, 0.117], ["Si", 0.375, 0.375, 0.117], ["Si", 0.125, 0.625, 0.117], ["Si", 0.375, 0.875, 0.117], ["Si", 0.625, 0.125, 0.117], ["Si", 0.875, 0.375, 0.117], ["Si", 0.625, 0.625, 0.117], ["Si", 0.875, 0.875, 0.117], ["Si", 0.9962, 0.0012, 0.0785], ["Si", 0.2387, 0.2608, 0.0802], ["Si", 0.9987, 0.5012, 0.0771], ["Si", 0.2484, 0.7509, 0.0767], ["Si", 0.4984, 0.0018, 0.0781], ["Si", 0.7491, 0.2497, 0.0766], ["Si", 0.4967, 0.5034, 0.0776], ["Si", 0.7467, 0.753, 0.0792], ["Si", 0.1209, 0.379, 0.0363], ["Si", 0.3611, 0.1307, 0.0454], ["Si", 0.117, 0.8751, 0.0394], ["Si", 0.3719, 0.6269, 0.0365], ["Si", 0.6233, 0.3786, 0.0389], ["Si", 0.8723, 0.12, 0.0374], ["Si", 0.624, 0.8759, 0.0392], ["Si", 0.8685, 0.6266, 0.0409], ["Si", 0.0135, 0.2294, 0.9994], ["Si", 0.2211, 0.0296, 0.0056], ["Si", 0.9764, 0.7617, 0.001], ["Si", 0.27, 0.4801, 0.9965], ["Si", 0.4663, 0.2698, 0.008], ["Si", 0.7722, 0.9674, 0.9988], ["Si", 0.5195, 0.7361, 0.9997], ["Si", 0.7261, 0.5275, 0.0006], ["Y", 0.9033, 0.5284, 0.5473], ["O", 0.1874, 0.3215, 0.4797], ["O", 0.2372, 0.5191, 0.9526], ["O", 0.6173, 0.8049, 0.6488], ["O", 0.5353, 0.4994, 0.5759], ["O", 0.0365, 0.5381, 0.5926], ["O", 0.7867, 0.0392, 0.6491], ["O", 0.7775, 0.833, 0.8195], ["O", 0.3301, 0.2968, 0.9033], ["O", 0.2992, 0.9662, 0.9719], ["O", 0.9009, 0.2573, 0.8857], ["O", 0.2961, 0.3299, 0.4144], ["Nb", 0.7903, 0.87, 0.7643], ["O", 0.4237, 0.1789, 0.7513], ["O", 0.0225, 0.5173, 0.4975], ["Nb", 0.8586, 0.3706, 0.9209], ["Y", 0.9807, 0.6876, 0.7122], ["Nb", 0.6108, 0.1344, 0.9335], ["O", 0.055, 0.7694, 0.4869], ["Nb", 0.3447, 0.8702, 0.9283], ["O", 0.3674, 0.8715, 0.4034], ["O", 0.8155, 0.7098, 0.7524], ["O", 0.7351, 0.4704, 0.8838], ["O", 0.5049, 0.1004, 0.8952], ["O", 0.3778, 0.8054, 0.6489], ["Nb", 0.3586, 0.4672, 0.9012], ["O", 0.4572, 0.2532, 0.4687], ["Nb", 0.7935, 0.1975, 0.6681], ["O", 0.9463, 0.8589, 0.6853], ["O", 0.1216, 0.1287, 0.988], ["O", 0.6621, 0.2914, 0.6495], ["O", 0.4003, 0.9387, 0.7261], ["Nb", 0.7936, 0.8642, 0.6646], ["Nb", 0.4161, 0.197, 0.6503], ["O", 0.2735, 0.0043, 0.8986], ["O", 0.4528, 0.2924, 0.6039], ["Nb", 0.3327, 0.3949, 0.466], ["O", 0.0449, 0.5076, 0.4269], ["O", 0.2682, 0.5633, 0.4781], ["O", 0.8628, 0.3456, 0.519], ["Nb", 0.636, 0.6096, 0.6927], ["O", 0.5414, 0.659, 0.8331], ["O", 0.5337, 0.0192, 0.4315], ["O", 0.473, 0.7997, 0.9602], ["Nb", 0.8489, 0.8169, 0.8679], ["O", 0.6207, 0.4675, 0.7222], ["O", 0.8761, 0.8651, 0.9861], ["Y", 0.0955, 0.2416, 0.615], ["O", 0.5955, 0.7991, 0.5667], ["O", 0.5228, 0.7207, 0.7128], ["O", 0.4281, 0.31, 0.6895], ["Nb", 0.4301, 0.7887, 0.8313], ["O", 0.7072, 0.0114, 0.9589], ["Nb", 0.8386, 0.1768, 0.5348], ["O", 0.7081, 0.2285, 0.4268], ["O", 0.1245, 0.1487, 0.4026], ["Y", 0.4961, 0.6857, 0.6077], ["O", 0.886, 0.3646, 0.4047], ["Y", 0.9933, 0.3306, 0.4698], ["O", 0.6969, 0.2603, 0.5693], ["Nb", 0.1121, 0.8596, 0.794], ["O", 0.5051, 0.1787, 0.9729], ["O", 0.3797, 0.1088, 0.8246], ["O", 0.4968, 0.5664, 0.9228], ["O", 0.6253, 0.6341, 0.9905], ["Y", 0.9684, 0.1048, 0.8538], ["O", 0.8751, 0.1953, 0.8069], ["Nb", 0.7609, 0.8309, 0.5624], ["O", 0.7816, 0.4835, 0.5964], ["O", 0.463, 0.4847, 0.4352], ["O", 0.7966, 0.6686, 0.6796], ["O", 0.2271, 0.7595, 0.9243], ["Nb", 0.3781, 0.0329, 0.7722], ["O", 0.7937, 0.2038, 0.7219], ["Nb", 0.3125, 0.1466, 0.8721], ["O", 0.945, 0.2828, 0.9621], ["O", 0.2589, 0.1519, 0.6411], ["O", 0.2276, 0.5567, 0.8813], ["O", 0.1552, 0.1718, 0.8565], ["O", 0.9469, 0.9285, 0.7656], ["O", 0.4837, 0.9052, 0.7973], ["O", 0.1136, 0.6472, 0.6675], ["O", 0.4979, 0.0502, 0.6617], ["Nb", 0.1581, 0.5469, 0.6282], ["O", 0.7155, 0.7212, 0.8884], ["Nb", 0.116, 0.6283, 0.4652], ["O", 0.1823, 0.7129, 0.42], ["O", 0.0169, 0.896, 0.8372], ["Nb", 0.4928, 0.3514, 0.7423], ["O", 0.998, 0.4807, 0.9138], ["O", 0.7867, 0.7962, 0.4369], ["O", 0.3931, 0.4042, 0.5204], ["Nb", 0.0938, 0.6207, 0.9172], ["O", 0.3142, 0.5694, 0.5979], ["O", 0.3767, 0.3745, 0.9893], ["O", 0.7081, 0.9025, 0.7127], ["O", 0.6191, 0.3002, 0.7807], ["O", 0.8288, 0.7107, 0.5323], ["Nb", 0.6081, 0.5766, 0.8808], ["Nb", 0.484, 0.873, 0.6819], ["O", 0.9803, 0.9738, 0.4276], ["O", 0.4702, 0.4581, 0.8618], ["Nb", 0.7459, 0.1865, 0.7744], ["Y", 0.9051, 0.8988, 0.4767], ["O", 0.6973, 0.273, 0.9272], ["O", 0.6291, 0.6316, 0.4061], ["O", 0.8135, 0.971, 0.5355], ["O", 0.2064, 0.9976, 0.7754], ["O", 0.5732, 0.5479, 0.6477], ["O", 0.9503, 0.1708, 0.5739], ["O", 0.7874, 0.4793, 0.9622], ["O", 0.2135, 0.3383, 0.5743], ["O", 0.9869, 0.7139, 0.8868], ["O", 0.9297, 0.1372, 0.4909], ["O", 0.9361, 0.2639, 0.6537], ["Nb", 0.364, 0.4127, 0.5712], ["Nb", 0.5888, 0.1584, 0.4594], ["O", 0.0883, 0.7258, 0.7643], ["O", 0.2605, 0.7862, 0.8196], ["O", 0.6694, 0.1286, 0.503], ["O", 0.6884, 0.0315, 0.7783], ["O", 0.8338, 0.823, 0.6104], ["O", 0.3882, 0.446, 0.764], ["Nb", 0.6493, 0.3873, 0.6002], ["O", 0.0344, 0.6843, 0.9657], ["O", 0.4449, 0.8391, 0.8812], ["O", 0.8463, 0.9699, 0.8873], ["O", 0.1645, 0.3973, 0.6498]]}, "structure_after_r2scan": {"lattice_angstrom": [[10.88, 0.0, 0.0], [0.0, 10.88, 0.0], [0.0, 0.0, 34.883]], "sites_fractional": [["Si", 0.0317, 0.0341, 0.3887], ["Si", 0.2284, 0.2417, 0.384], ["Si", 0.9817, 0.4732, 0.3848], ["Si", 0.264, 0.774, 0.3863], ["Si", 0.4737, 0.9691, 0.3902], ["Si", 0.7722, 0.2765, 0.3859], ["Si", 0.5206, 0.5294, 0.3948], ["Si", 0.7316, 0.7353, 0.396], ["Si", 0.1213, 0.3749, 0.3448], ["Si", 0.3768, 0.1234, 0.3522], ["Si", 0.1284, 0.8872, 0.3491], ["Si", 0.3776, 0.6261, 0.3526], ["Si", 0.6233, 0.3872, 0.3526], ["Si", 0.8753, 0.1245, 0.351], ["Si", 0.6256, 0.8704, 0.3533], ["Si", 0.8721, 0.6306, 0.3541], ["Si", 0.9952, 0.2464, 0.3095], ["Si", 0.255, 0.0043, 0.3103], ["Si", 0.0006, 0.7523, 0.3133], ["Si", 0.254, 0.5043, 0.3115], ["Si", 0.5026, 0.2522, 0.3136], ["Si", 0.7477, 0.9979, 0.313], ["Si", 0.5009, 0.7494, 0.3122], ["Si", 0.752, 0.5049, 0.3123], ["Si", 0.125, 0.125, 0.2729], ["Si", 0.375, 0.375, 0.2729], ["Si", 0.125, 0.625, 0.2729], ["Si", 0.375, 0.875, 0.2729], ["Si", 0.625, 0.125, 0.2729], ["Si", 0.875, 0.375, 0.2729], ["Si", 0.625, 0.625, 0.2729], ["Si", 0.875, 0.875, 0.2729], ["Si", 0.0, 0.0, 0.2339], ["Si", 0.25, 0.25, 0.2339], ["Si", 0.0, 0.5, 0.2339], ["Si", 0.25, 0.75, 0.2339], ["Si", 0.5, 0.0, 0.2339], ["Si", 0.75, 0.25, 0.2339], ["Si", 0.5, 0.5, 0.2339], ["Si", 0.75, 0.75, 0.2339], ["Si", 0.125, 0.375, 0.1949], ["Si", 0.375, 0.125, 0.1949], ["Si", 0.125, 0.875, 0.1949], ["Si", 0.375, 0.625, 0.1949], ["Si", 0.625, 0.375, 0.1949], ["Si", 0.875, 0.125, 0.1949], ["Si", 0.625, 0.875, 0.1949], ["Si", 0.875, 0.625, 0.1949], ["Si", 0.0, 0.25, 0.1559], ["Si", 0.25, 0.0, 0.1559], ["Si", 0.0, 0.75, 0.1559], ["Si", 0.25, 0.5, 0.1559], ["Si", 0.5, 0.25, 0.1559], ["Si", 0.75, 0.0, 0.1559], ["Si", 0.5, 0.75, 0.1559], ["Si", 0.75, 0.5, 0.1559], ["Si", 0.125, 0.125, 0.117], ["Si", 0.375, 0.375, 0.117], ["Si", 0.125, 0.625, 0.117], ["Si", 0.375, 0.875, 0.117], ["Si", 0.625, 0.125, 0.117], ["Si", 0.875, 0.375, 0.117], ["Si", 0.625, 0.625, 0.117], ["Si", 0.875, 0.875, 0.117], ["Si", 0.0026, 0.9963, 0.0783], ["Si", 0.2459, 0.252, 0.0784], ["Si", 0.0022, 0.4968, 0.077], ["Si", 0.2531, 0.7478, 0.0765], ["Si", 0.5018, 0.9979, 0.0778], ["Si", 0.7519, 0.2473, 0.0774], ["Si", 0.498, 0.5026, 0.0786], ["Si", 0.7531, 0.7454, 0.0789], ["Si", 0.1235, 0.3727, 0.0357], ["Si", 0.3684, 0.1211, 0.0413], ["Si", 0.1264, 0.8716, 0.038], ["Si", 0.3771, 0.6229, 0.036], ["Si", 0.6265, 0.3795, 0.0412], ["Si", 0.8758, 0.1164, 0.0386], ["Si", 0.6284, 0.869, 0.0401], ["Si", 0.8735, 0.6175, 0.0388], ["Si", 0.0167, 0.2201, 0.9999], ["Si", 0.2266, 0.0218, 0.0005], ["Si", 0.9854, 0.7562, 0.0015], ["Si", 0.2764, 0.4722, 0.9979], ["Si", 0.4772, 0.2704, 0.0087], ["Si", 0.7815, 0.9586, 0.0021], ["Si", 0.5289, 0.7288, 0.9999], ["Si", 0.7278, 0.5158, 0.9993], ["Y", 0.9138, 0.5251, 0.5456], ["O", 0.1927, 0.3133, 0.481], ["O", 0.243, 0.5078, 0.9533], ["O", 0.6273, 0.7772, 0.6452], ["O", 0.5473, 0.4752, 0.5785], ["O", 0.0522, 0.584, 0.5869], ["O", 0.7681, 0.0079, 0.6415], ["O", 0.7983, 0.8007, 0.818], ["O", 0.3722, 0.2782, 0.8973], ["O", 0.2886, 0.9692, 0.961], ["O", 0.9388, 0.2594, 0.8823], ["O", 0.2906, 0.3315, 0.415], ["Nb", 0.7621, 0.8261, 0.7616], ["O", 0.4651, 0.1479, 0.7514], ["O", 0.0256, 0.5051, 0.4958], ["Nb", 0.8646, 0.3483, 0.92], ["Y", 0.9917, 0.708, 0.7137], ["Nb", 0.6197, 0.113, 0.9346], ["O", 0.0511, 0.7587, 0.4869], ["Nb", 0.3579, 0.8571, 0.9245], ["O", 0.3681, 0.8705, 0.4035], ["O", 0.7879, 0.6661, 0.7457], ["O", 0.7382, 0.4523, 0.8841], ["O", 0.4919, 0.0437, 0.9066], ["O", 0.3953, 0.7796, 0.6523], ["Nb", 0.364, 0.4495, 0.904], ["O", 0.4594, 0.2498, 0.4694], ["Nb", 0.7944, 0.1534, 0.667], ["O", 0.9572, 0.8607, 0.6764], ["O", 0.124, 0.1227, 0.986], ["O", 0.6774, 0.2668, 0.6506], ["O", 0.447, 0.9024, 0.7312], ["Nb", 0.8047, 0.8355, 0.6568], ["Nb", 0.4299, 0.1792, 0.6524], ["O", 0.2999, 0.9469, 0.8798], ["O", 0.4664, 0.2673, 0.606], ["Nb", 0.3361, 0.3904, 0.4663], ["O", 0.0486, 0.5045, 0.4254], ["O", 0.2687, 0.5562, 0.4782], ["O", 0.8744, 0.3332, 0.5202], ["Nb", 0.6674, 0.5851, 0.6957], ["O", 0.6064, 0.6284, 0.8326], ["O", 0.5366, 0.0168, 0.4309], ["O", 0.4778, 0.798, 0.9616], ["Nb", 0.8662, 0.7954, 0.8669], ["O", 0.649, 0.4371, 0.723], ["O", 0.8851, 0.8602, 0.987], ["Y", 0.0999, 0.2084, 0.6141], ["O", 0.5896, 0.7764, 0.5663], ["O", 0.5421, 0.6835, 0.7113], ["O", 0.444, 0.2929, 0.6919], ["Nb", 0.457, 0.7149, 0.8353], ["O", 0.7179, 0.0023, 0.9613], ["Nb", 0.8443, 0.1651, 0.5334], ["O", 0.7092, 0.229, 0.4264], ["O", 0.121, 0.1513, 0.4029], ["Y", 0.5064, 0.6557, 0.6099], ["O", 0.887, 0.3634, 0.4035], ["Y", 0.0006, 0.3205, 0.4685], ["O", 0.7072, 0.2421, 0.5707], ["Nb", 0.1737, 0.8286, 0.8024], ["O", 0.5429, 0.2, 0.9725], ["O", 0.4343, 0.1004, 0.826], ["O", 0.5129, 0.5188, 0.9275], ["O", 0.6365, 0.6309, 0.9878], ["Y", 0.9936, 0.0896, 0.8546], ["O", 0.8802, 0.1332, 0.8053], ["Nb", 0.752, 0.8116, 0.5573], ["O", 0.8047, 0.458, 0.5959], ["O", 0.4646, 0.479, 0.4346], ["O", 0.822, 0.6585, 0.6754], ["O", 0.2444, 0.74, 0.9231], ["Nb", 0.4414, 0.9987, 0.7756], ["O", 0.7892, 0.1514, 0.7216], ["Nb", 0.3457, 0.1156, 0.8698], ["O", 0.9444, 0.2638, 0.9613], ["O", 0.2705, 0.1443, 0.6451], ["O", 0.2173, 0.5191, 0.8842], ["O", 0.1878, 0.1468, 0.8561], ["O", 0.9077, 0.8847, 0.7521], ["O", 0.4961, 0.8516, 0.8073], ["O", 0.1158, 0.6337, 0.6701], ["O", 0.5068, 0.0275, 0.6631], ["Nb", 0.1498, 0.544, 0.627], ["O", 0.7407, 0.7079, 0.8933], ["Nb", 0.1179, 0.6223, 0.4639], ["O", 0.1856, 0.7122, 0.4205], ["O", 0.0479, 0.8907, 0.8317], ["Nb", 0.5207, 0.3263, 0.7432], ["O", 0.9879, 0.479, 0.9192], ["O", 0.7863, 0.7938, 0.4346], ["O", 0.3946, 0.4019, 0.5226], ["Nb", 0.1021, 0.6053, 0.9182], ["O", 0.3206, 0.5368, 0.6037], ["O", 0.3806, 0.3656, 0.9884], ["O", 0.7036, 0.8727, 0.7065], ["O", 0.6495, 0.2711, 0.7823], ["O", 0.8139, 0.6903, 0.5271], ["Nb", 0.6243, 0.5694, 0.8866], ["Nb", 0.5107, 0.8514, 0.6814], ["O", 0.9863, 0.9682, 0.4265], ["O", 0.4513, 0.5018, 0.8611], ["Nb", 0.7482, 0.138, 0.774], ["Y", 0.9048, 0.8919, 0.4739], ["O", 0.7172, 0.2255, 0.9121], ["O", 0.6278, 0.6297, 0.4058], ["O", 0.8066, 0.9545, 0.5327], ["O", 0.2685, 0.9623, 0.7829], ["O", 0.6105, 0.5232, 0.6491], ["O", 0.9589, 0.1467, 0.5718], ["O", 0.7732, 0.4469, 0.9611], ["O", 0.2296, 0.3037, 0.5754], ["O", 0.0094, 0.7007, 0.8824], ["O", 0.9315, 0.1264, 0.4889], ["O", 0.945, 0.2013, 0.6552], ["Nb", 0.3728, 0.389, 0.5733], ["Nb", 0.5917, 0.1558, 0.4587], ["O", 0.1127, 0.7396, 0.7634], ["O", 0.2813, 0.7126, 0.8252], ["O", 0.6748, 0.1268, 0.502], ["O", 0.6558, 0.9924, 0.7768], ["O", 0.8381, 0.7952, 0.6036], ["O", 0.4199, 0.4177, 0.767], ["Nb", 0.6674, 0.3696, 0.6023], ["O", 0.0448, 0.6847, 0.9648], ["O", 0.4733, 0.7576, 0.8853], ["O", 0.8714, 0.9509, 0.8845], ["O", 0.1099, 0.3891, 0.6402]]}, "definitions": "The barrier for holes is the channel's valence edge less the insulator's, and that for electrons is the insulator's conduction edge less the channel's. By our own rule, the glass's valence edge passes over one filled level for every 20 anions, which in oxides usually puts it 0.2 to 0.7 eV under the highest, and with nitrogen can put it further. Its conduction edge passes over up to as many empty levels that are spread over fewer than ten atoms.", "notes_on_the_results": {"why_null": "Most of this design's stacks have no gap, so charge can cross their interfaces and pin the line-up. The mean barriers are left null, as are those of each stack with no gap."}, "run_times": ["r²SCAN and HSE06 on the channel's crystal in our DFT code (8 atoms): 26 s on 16 vCPUs (Intel Xeon).", "melt, quench and vibrations of the glass with PET-MAD, 6 runs (99 atoms): 2,454 to 2,585 s each on 4 vCPUs (AMD EPYC).", "r²SCAN relaxation of the glass in our DFT code, 6 runs (99 atoms): 217 to 1,347 s each on 16 vCPUs (AMD EPYC, Intel Xeon).", "levels of the glass in our DFT code, once with HSE06 and twice with dielectric-dependent PBE0, 6 runs (99 atoms): 314 to 1,065 s each on 16 vCPUs (AMD EPYC, Intel Xeon).", "melt and quench of the insulator on the channel with PET-MAD, 10 runs (216 atoms): 656 to 1,357 s each on 16 vCPUs (AMD EPYC, Intel Xeon).", "r²SCAN relaxation of the stack in our DFT code, 10 runs (216 atoms): 137 to 649 s each on 16 vCPUs (AMD EPYC, Intel Xeon)."]}